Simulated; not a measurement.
{"formula": "Ba4Zr3S10", "space_group": "I4/mmm", "property": "electric field gradients and quadrupole couplings", "method": {"name": "r²SCAN+rVV10", "program": "dft", "known_error": "In our tests on 74 crystals, 83 quadrupole couplings of various elements lay typically 10% from the measured ones, and within 25% four times in five, though small ones can be far off."}, "notes": ["The gradients are for atoms at rest. Vzz is the tensor's principal value of largest size. A coupling is the size of eQVzz/h, for the isotope's tabulated quadrupole moment Q (Stone, IAEA, INDC(NDS)-0833, 2021). A site's number counts its element's sites in the structure's order."], "caution": "The crystal's structure or ground state is in some doubt; see the notes after the results.", "structure": {"cell": {"a": 5.001, "c": 35.61}, "sites": [["Ba", "4e", 0, 0, 0.3001], ["Ba", "4e", 0, 0, 0.4322], ["Zr", "2a", 0, 0, 0], ["Zr", "4e", 0, 0, 0.143], ["S", "4c", 0, 0.5, 0], ["S", "4e", 0, 0, 0.0705], ["S", "4e", 0, 0, 0.2132], ["S", "8g", 0, 0.5, 0.1392]], "relaxed_in": "r²SCAN+rVV10", "starting_structure": "a calculated one from the Materials Project"}, "values": {"sites": {"Ba1": {"Vzz_1e21_V_per_m2": -5.75, "asymmetry": 0.0, "isotope": "137Ba", "quadrupole_coupling_size_MHz": 32.8, "highest_NQR_line_MHz": 16.4}, "Ba2": {"Vzz_1e21_V_per_m2": 1.31, "asymmetry": 0.0, "isotope": "137Ba", "quadrupole_coupling_size_MHz": 7.45, "highest_NQR_line_MHz": 3.73}, "Zr1": {"Vzz_1e21_V_per_m2": -0.62, "asymmetry": 0.0, "isotope": "91Zr", "quadrupole_coupling_size_MHz": 2.63, "highest_NQR_line_MHz": 0.788}, "Zr2": {"Vzz_1e21_V_per_m2": -1.31, "asymmetry": 0.0, "isotope": "91Zr", "quadrupole_coupling_size_MHz": 5.57, "highest_NQR_line_MHz": 1.67}, "S1": {"Vzz_1e21_V_per_m2": -0.71, "asymmetry": 0.3, "Vzz_axis": "along c", "isotope": "33S", "quadrupole_coupling_size_MHz": 1.2, "highest_NQR_line_MHz": 0.607}, "S2": {"Vzz_1e21_V_per_m2": 0.87, "asymmetry": 0.0, "Vzz_axis": "along c (towards a neighbouring Zr)", "isotope": "33S", "quadrupole_coupling_size_MHz": 1.46, "highest_NQR_line_MHz": 0.73}, "S3": {"Vzz_1e21_V_per_m2": -1.86, "asymmetry": 0.0, "Vzz_axis": "along c (towards a neighbouring Zr)", "isotope": "33S", "quadrupole_coupling_size_MHz": 3.12, "highest_NQR_line_MHz": 1.56}, "S4": {"Vzz_1e21_V_per_m2": -1.08, "asymmetry": 0.22, "Vzz_axis": "along c", "isotope": "33S", "quadrupole_coupling_size_MHz": 1.81, "highest_NQR_line_MHz": 0.912}}}, "ground_state": {"method": "r²SCAN+rVV10", "program": "dft", "energy_above_hull_meV_per_atom": 13, "magnetic_order": "none"}, "notes_on_the_results": {"notes": ["By Löwdin's projections, S2's p orbital along the axis of Vzz holds 1.55 electrons, and the two across it 1.62 each on average; S3's p orbital along the axis of Vzz holds 1.58 electrons, and the two across it 1.61 each on average; S4's p orbital along the axis of Vzz holds 1.62 electrons, and the two across it 1.57 each on average. These counts move charge from anions to cations, so they compare only between sites with like neighbours, and to about 0.03 electron. In our tests an imbalance of under 0.2 electron followed the gradient poorly.", "The remaining notes are on the crystal's structure and ground state.", "At its size, the gap in r²SCAN+rVV10 is typically 20 to 40% too narrow, by our tests, and can be under half the real one."]}, "run_times": {"this_property": ["r²SCAN+rVV10 single point with electric field gradients (17 atoms, 128 k-points): 10 s on 16 vCPUs (AMD EPYC).", "r²SCAN+rVV10 single point (17 atoms, 128 k-points): 15 s on 16 vCPUs (AMD EPYC).", "Together these used 6.7 vCPU-minutes."]}}